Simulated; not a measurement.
{"formula": "Mg2Ir5ZnB2", "space_group": "P4/mbm", "property": "relaxed structure and formation energy", "method": {"name": "r²SCAN", "program": "our DFT code", "known_error": "On alloys and other crystals with few anions or none in our tests, it missed measured formation enthalpies by 0.05 eV per atom and volumes by 1.5% on average. Its competing phases and elements may have used one too. Put on one zero, their energies agreed within 0.13 meV per atom in nine of ten, but about one magnetic run in fifty ended in another state."}, "notes": ["A learned potential took the relaxation's first steps, and DFT finished it. No distortion of lower symmetry was looked for, except any that an order of spins or orbitals brings, so the crystal may be unstable against one.", "The values with spin–orbit coupling rest on a further run, with no atom moved. All the others leave it out. In our tests on six compounds, our DFT code and VASP differed by 0.01 eV per atom on average in the coupling's effect on the formation energy.", "The hull is built from a list of measured and predicted phases of these elements, in the same method. Most of those were relaxed by a learned potential and then loosely by DFT, which in a few left the potential's cell as it was.", "In our tests the cohesive energies of 22 transition metals missed by 0.4 eV per atom on average, and a compound carries its elements' errors in proportion.", "The states at the Fermi level are averaged over about 0.1 eV.", "A label such as Ir1 counts that element's sites, in the structure's order.", "Our list of phases has no other structure of this formula, so none was compared."], "structure": {"cell": {"a": 9.39, "c": 2.919}, "sites": [["Mg", "4g", 0.1767, 0.6767, 0], ["Ir", "2c", 0, 0.5, 0.5], ["Ir", "8j", 0.0707, 0.2152, 0.5], ["Zn", "2a", 0, 0, 0], ["B", "4g", 0.373, 0.873, 0]], "relaxed_in": "r²SCAN", "before_relaxation": {"source": "a calculated one from the Materials Project", "space_group": "P4/mbm", "cell": {"a": 9.491, "c": 2.947}, "sites": [["Mg", "4g", 0.1768, 0.6768, 0], ["Ir", "2c", 0, 0.5, 0.5], ["Ir", "8j", 0.0705, 0.2156, 0.5], ["Zn", "2a", 0, 0, 0], ["B", "4g", 0.3731, 0.8731, 0]]}}, "values": {"formation_energy_eV_per_atom": -0.505, "energy_above_hull_meV_per_atom": 0, "cohesive_energy_eV_per_atom": 5.79, "band_gap_eV": 0.0, "states_at_fermi_level_per_eV_per_atom": 0.3, "unenhanced_sommerfeld_coefficient_mJ_per_K2_per_mol_of_atoms": 0.7, "density_g_per_cm3": 14.15, "volume_Å3_per_atom": 12.87, "magnetic_order": "none", "formation_energy_with_spin_orbit_eV_per_atom": -0.485, "band_gap_with_spin_orbit_eV": 0.0, "states_at_fermi_level_with_spin_orbit_per_eV_per_atom": 0.33, "dimensions_of_bonding": 3, "is_polar": false, "nearest_neighbours_Å": {"Ir–B": 2.15, "Ir–Zn": 2.58, "Mg–B": 2.61}, "neighbours": {"Mg": "3 B (1 at 2.61 and 2 at 2.89 Å), 10 Ir (2 at 2.76, 4 at 2.81 and 4 at 2.93 Å) and 2 Mg at 2.92 Å", "Ir1": "4 B at 2.23 Å, 6 Ir (4 at 2.76 and 2 at 2.92 Å) and 4 Mg at 2.76 Å", "Ir2": "2 B at 2.15 Å (86° apart), 2 Zn at 2.58 Å, 6 Ir at 2.76 to 3.01 Å and 4 Mg (2 at 2.81 and 2 at 2.93 Å)", "Zn": "8 Ir at 2.58 Å and 2 Zn at 2.92 Å", "B": "6 Ir (4 at 2.15 and 2 at 2.23 Å) and 3 Mg (1 at 2.61 and 2 at 2.89 Å)"}, "shortest_distances_of_other_pairs_Å": {"Mg–Zn": 3.46}, "lowest_mixture_of_other_formulas": [{"formula": "Mg6Ir11B6", "space_group": "Pmmm", "share_of_atoms": 0.746, "formation_energy_eV_per_atom": -0.522, "structure_is_by_analogy": true}, {"formula": "IrZn", "space_group": "C2/m", "share_of_atoms": 0.187, "formation_energy_eV_per_atom": -0.24, "structure_is_from": "OQMD"}, {"formula": "MgIr7", "space_group": "Fm-3m", "share_of_atoms": 0.043, "formation_energy_eV_per_atom": -0.155, "structure_is_from": "Alexandria"}, {"formula": "Ir11Zn6B5", "space_group": "Pmm2", "share_of_atoms": 0.024, "formation_energy_eV_per_atom": -0.313, "structure_is_from": "the Materials Project"}], "energy_above_that_mixture_meV_per_atom": -56}, "notes_on_the_results": {"notes": ["The formation energy is relative to hcp Mg, fcc Ir, hcp Zn and α-rhombohedral B.", "The relaxed crystal is itself among the listed phases, one from the Materials Project, and the Materials Project or the COD lists a sample in its space group.", "No lower state came from starting with parallel spins.", "Its electrons could fill whole bands, but these overlap the next by at least 1.90 eV."]}, "run_times": {"relaxation_and_ground_state": ["Our DFT code, r²SCAN single point, 4 runs (20 atoms): from 9 s (126 k-points, light settings) to 18 s (126 k-points, spin-polarised, light settings) on 4 vCPUs (AMD EPYC), summing to 57 s.", "Our DFT code, r²SCAN single point (20 atoms, 352 k-points): 12 s on 16 vCPUs (AMD EPYC).", "Our DFT code, r²SCAN relaxation, 2 runs (20 atoms): 11 s (144 k-points, 5 steps) and 15 s (352 k-points, 4 steps) on 16 vCPUs (AMD EPYC).", "Our DFT code, r²SCAN single point with band energies (20 atoms, 162 k-points, bands at 114 k-points): 11 s on 16 vCPUs (AMD EPYC).", "Our DFT code, r²SCAN single point with density of states (20 atoms, 90 k-points, 720-point k-mesh for the density of states): 13 s on 16 vCPUs (AMD EPYC).", "Our DFT code, r²SCAN+SOC single point with density of states (20 atoms, 90 k-points, 720-point k-mesh for the density of states): 43 s on 16 vCPUs (AMD EPYC).", "Together these used 32 vCPU-minutes."]}}